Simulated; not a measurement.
{"property": "core-level binding energies and their shifts (XPS)", "surface": "bare W(110)", "species": "NEt3 (triethylamine), adsorbed whole. Its N is bonded to 1 W of the surface.", "structure_from": "r²SCAN+rVV10 in our DFT code relaxed it, after a search with a learned potential. It's the lowest structure found in which the adsorbate stays whole, and its reactions, which may lead lower, weren't searched for. In that functional it lies at -1.39 eV from the clean slab and the free adsorbate.", "series": ["Core levels after adsorption of NEt3 on the close-packed faces of bare metals, changing the metal", "Core levels after adsorption of NEt3 on the metals, nitrides and oxides that meet in selective deposition, changing the surface"], "slab": "The slab was cut from the bulk crystal, with 4 atomic layers. The lowest 2 are held at the bulk's places. Here its cell has 64 W, 6 C, N and 15 H in all, on 1.13 nm², which makes 0.88 of the added species per nm².", "definition": "A binding energy is the energy that takes one electron out of that atom's core shell, with the other electrons relaxed and the nuclei held, as in the main line of an X-ray photoelectron spectrum (XPS). It counts from the Fermi level. For a shift from a gas, the clean face's work function is added. A shift is this line less the other, so that a positive one is a higher binding energy. Its initial-state part is the change in the depth of the shell's Kohn–Sham level without a hole, and its final-state part is the rest, which is negative where the hole is better screened. Satellites, multiplets and vibrations are left out.", "method": "Plane-wave PAW DFT in VASP 6.6.1, in r²SCAN, RPBE and PBEsol, all on that one structure, with a cutoff of 450 eV, real-space projectors, Gaussian smearing of 0.15 eV, a Γ-centred 3×3 mesh, and the Coulomb kernel cut off across the vacuum. The PAW files are W_sv_GW, C, N_GW and H. Each energy is the difference of two self-consistent total energies, with and without the hole (ΔSCF). The hole is spherical and has no spin, and the rest of the core is frozen. The runs have no spin. The electron goes to the Fermi level. Our own classical correction, for a charge and its mirror image with the calculated dipole, takes out the repulsion of the hole's periodic images. Charges are Bader's, from critic2, and count the hole's own. They're only a rough guide to a shift, since a hole makes its atom's basin swell, and the border between two atoms of one element moves easily. So a species' gain of Bader electrons overstates what the hole draws from the slab, most of all where its atom is bonded to the surface. A bond here is a distance within about 0.4 Å of the sum of two covalent radii.", "scale": "The calculation gives only differences, so each functional is made to match one measured line of each element, which no shift depends on: N 1s at 405.52 eV in NH3 gas (as given by Jana and Herbert, 2023); C 1s at 290.84 eV in CH4 gas (as given by Wang and Chong, 2025); W 4f7/2 at 31.4 eV from the Fermi level in tungsten (as given by the X-Ray Data Booklet).", "known_errors": "Our lab check was on faces of metals, clean and with atoms or small molecules. r²SCAN missed 19 measured shifts of the substrate's own top atoms by 0.07 eV on average, or 20% of their mean size (RPBE by 0.06 eV and PBEsol by 0.06 eV), and by 0.1 at most, and had the right sign in 15 of the 15 of 0.2 eV or more. It missed 34 binding energies by 0.20 eV on average, or 0.05% (RPBE by 0.26 eV and PBEsol by 0.27 eV), and by 0.7 at most. In a change of those from one species or surface to another it missed by 0.29 eV, or 23% of the changes' mean size. That met our own marks. It had no case like this one, with such a species on this sort of substrate, so these values' errors may be larger. On the molecules by which we chose the PAW files, r²SCAN's shifts differed on average from those of all-electron PySCF, whose whole core relaxes, by 0.04 eV for N (1%; 8 molecules; 0.02 eV in the final-state part alone), 0.05 eV for C (1%; 10 molecules; 0.03 eV in the final-state part alone) and 0.07 eV for W (1%; 4 molecules; 0.03 eV in the final-state part alone). In tests on Al, Cu or Ru, a line moved by 0.02 eV on average and 0.07 at most with the holes twice as far apart, at the same coverage (6 holes, in PBEsol); by 0.01 eV on average and 0.02 at most with a finer k-mesh (6 holes, in PBEsol); by 0.04 eV on average and 0.14 at most with a cutoff of 600 eV and exact projectors (6 holes, in r²SCAN). At the top of a tall species the holes' distance moved one by 0.11 eV. No thicker slab of a metal was tested. No shift of a surface species from a free molecule was checked against measurements, and such a one also has the error of the face's vacuum level. The lines are for this coverage, and include the field of the species in the other cells. In three PBEsol tests outside metals, a quarter of the coverage moved a line by 0.14 to 0.37 eV, or 14 to 27% of the species' change to the vacuum level. A line also depends on its structure: bonds 0.02 Å shorter moved one molecule's Hf 4f by 0.22 eV.", "substrate": {"about": "Its own lines are of a hole in a supercell of 64 atoms of the bulk crystal, at the slab's calculated lattice. The scales' crystals have lattices of their own, so even a pure metal's line can differ a little from the one that sets its scale.", "binding_energy_eV": {"W 4f7/2": {"r²SCAN": 31.39, "RPBE": 31.39, "PBEsol": 31.39}}, "clean_face's_work_function_eV": {"r²SCAN": 4.92, "RPBE": 4.68, "PBEsol": 4.92}, "work_function_with_the_species_in_r²SCAN_eV": 3.46}, "lines": [{"line": "N 1s", "atom": "N1", "which_is": "N in NEt3, bonded to 3 C, and to W of the surface", "atoms_like_it_with_itself": 1, "bond_lengths_ang": {"C": [1.5, 1.5, 1.5], "surface W": [2.49]}, "height_over_the_clean_face's_outermost_heavy_atom_ang": 2.6, "binding_energy_eV": {"r²SCAN": 400.04, "RPBE": 400.07, "PBEsol": 400.16}, "shifts": [{"from": "free NEt3's N bonded to 3 C", "eV": {"r²SCAN": 0.79, "RPBE": 0.6, "PBEsol": 0.74}, "initial-state_part_in_r²SCAN_eV": 3.24, "final-state_part_in_r²SCAN_eV": -2.45}], "in_r²SCAN": {"bader_charge_without_and_with_the_hole_e": [-1.07, -1.11], "species'_gain_of_bader_electrons_with_the_hole": 0.4, "correction_for_the_hole's_images_already_included_eV": -0.04}}, {"line": "C 1s", "atom": "C2", "which_is": "C in NEt3, bonded to 2 H, N and C", "atoms_like_it_with_itself": 3, "bond_lengths_ang": {"H": [1.09, 1.11], "N": [1.5], "C": [1.52]}, "height_over_the_clean_face's_outermost_heavy_atom_ang": 3.0, "binding_energy_eV": {"r²SCAN": 285.71, "RPBE": 285.68, "PBEsol": 285.67}, "shifts": [{"from": "free NEt3's C bonded to 2 H, N and C", "eV": {"r²SCAN": -0.42, "RPBE": -0.62, "PBEsol": -0.51}, "initial-state_part_in_r²SCAN_eV": 2.03, "final-state_part_in_r²SCAN_eV": -2.45}], "in_r²SCAN": {"bader_charge_without_and_with_the_hole_e": [0.31, -0.77], "species'_gain_of_bader_electrons_with_the_hole": 0.41, "range_of_the_like_atoms'_initial-state_shifts_from_this_one_eV": [-0.03, 0.11], "correction_for_the_hole's_images_already_included_eV": -0.04}}, {"line": "C 1s", "atom": "C3", "which_is": "C in NEt3, bonded to 3 H and C", "atoms_like_it_with_itself": 3, "bond_lengths_ang": {"H": [1.09, 1.09, 1.09], "C": [1.52]}, "height_over_the_clean_face's_outermost_heavy_atom_ang": 4.4, "doubt": "With a hole in every cell the work function is under 2 eV, so the species probably draws too many electrons. In one such test, putting the holes twice as far apart cut those by 30%, and the line by 0.11 eV. The hole draws much of an electron from the slab, although it lies over 4 Å above the surface. That state may be weak in a spectrum, whose main line would then lie higher.", "binding_energy_eV": {"r²SCAN": 285.66, "RPBE": 285.66, "PBEsol": 285.6}, "shifts": [{"from": "free NEt3's C bonded to 3 H and C", "eV": {"r²SCAN": 0.21, "RPBE": 0.01, "PBEsol": 0.12}, "initial-state_part_in_r²SCAN_eV": 1.88, "final-state_part_in_r²SCAN_eV": -1.67}], "in_r²SCAN": {"bader_charge_without_and_with_the_hole_e": [-0.03, -1.1], "species'_gain_of_bader_electrons_with_the_hole": 0.42, "range_of_the_like_atoms'_initial-state_shifts_from_this_one_eV": [-0.04, 0.07], "correction_for_the_hole's_images_already_included_eV": -0.14}}, {"line": "W 4f7/2", "atom": "W4", "which_is": "surface W bonded to 10 W, and to N of the species", "atoms_like_it_with_itself": 1, "bond_lengths_ang": {"W": "2.74 to 3.20", "species N": [2.49]}, "height_over_the_clean_face's_outermost_heavy_atom_ang": 0.1, "binding_energy_eV": {"r²SCAN": 31.28, "RPBE": 31.29, "PBEsol": 31.3}, "shifts": [{"from": "the substrate's own line", "eV": {"r²SCAN": -0.11, "RPBE": -0.1, "PBEsol": -0.09}, "initial-state_part_in_r²SCAN_eV": 0.08, "final-state_part_in_r²SCAN_eV": -0.19}], "in_r²SCAN": {"bader_charge_without_and_with_the_hole_e": [0.19, -0.39], "correction_for_the_hole's_images_already_included_eV": 0.0}}], "agreement_of_the_functionals": {"shifts_whose_sign_they_agree_on": 2, "shifts_whose_sign_they_disagree_on": 0, "other_shifts_within_0.1_eV_of_zero_in_one_or_more": 2, "their_mean_span": "0.15 eV, or 39% of the shifts' mean size"}, "clean_face's_top_atoms'_binding_energies_in_r²SCAN_eV": ["W bonded to 10 W, 0.0 Å deep: 31.16", "W bonded to 14 W, 2.2 Å deep: 31.40"], "structure": {"about": "In Å, with z along the outward normal. The atoms with lines are numbered, and the rest of the species and the slab's nearest atoms follow.", "cell_ang": [[10.951, 0.0, 0.0], [-3.65, 10.325, 0.0], [0.0, 0.0, 22.0]], "atoms": ["N1 0.00 0.00 0.00", "C2 1.35 0.53 0.37", "C3 1.75 0.50 1.84", "W4 -0.18 0.18 -2.47", "C -0.93 2.25 0.73", "C -1.08 0.75 0.73", "C -0.06 -1.43 0.44", "C -1.43 -2.07 0.46", "H -0.15 2.61 1.40", "H -1.88 2.71 1.03", "H -0.68 2.65 -0.26", "H -1.11 0.39 1.76", "H -2.02 0.47 0.25", "H 1.41 1.55 -0.01", "H 2.08 -0.08 -0.19", "H 1.01 0.97 2.49", "H 2.68 1.07 1.94", "H 1.95 -0.50 2.22", "H 0.35 -1.50 1.45", "H 0.64 -1.99 -0.20", "H -1.33 -3.16 0.47", "H -2.05 -1.78 -0.42", "H -2.03 -1.77 1.32", "W -2.00 -2.40 -2.60", "W -1.07 2.78 -2.60", "W 0.76 -2.41 -2.62", "W 2.59 0.19 -2.61", "W -2.92 0.19 -2.62", "W -1.08 -1.10 -4.76", "W 0.74 1.48 -4.76", "W 1.67 2.79 -2.62", "W -1.98 1.47 -4.75", "W 1.65 -1.09 -4.75", "W -4.74 -2.39 -2.60", "W -1.08 -4.99 -2.60"]}, "run_times": ["the ground state of a slab in VASP, in PBEsol and then RPBE and then r²SCAN (86 atoms): 5,152 s on 16 vCPUs (AMD EPYC).", "a core hole of a slab in VASP, in PBEsol and then RPBE and then r²SCAN, 4 runs (86 atoms): 4,422 to 10,159 s each on 16 vCPUs (AMD EPYC)."]}